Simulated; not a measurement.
{"formula": "Na3La2(BO3)3", "space_group": "Amm2", "property": "band gap", "method": {"name": "HSE06, without phonons or spin–orbit coupling, but for the values that name the coupling", "program": "dft"}, "values": {"band_gap_eV": 5.49, "gap_type": "direct", "valence_top_at": "Γ", "conduction_bottom_at": "Γ", "least_direct_gap_eV": 5.49, "band_gap_with_spin_orbit_eV": 5.49}, "structure": {"cell": {"a": 5.145, "b": 11.321, "c": 7.293}, "sites": [["Na", "2a", 0, 0, 0], ["Na", "2a", 0, 0, 0.4152], ["Na", "2b", 0.5, 0, 0.664], ["La", "4e", 0.5, 0.2128, 0.2892], ["B", "2b", 0.5, 0, 0.0614], ["B", "4d", 0, 0.215, 0.6118], ["O", "2b", 0.5, 0, 0.252], ["O", "4d", 0, 0.1744, 0.1923], ["O", "4e", 0.5, 0.1048, 0.9691], ["O", "8f", 0.233, 0.1586, 0.5774]], "relaxed_in": "r²SCAN", "starting_structure": "a calculated one from the Materials Project"}, "ground_state": {"method": "r²SCAN", "program": "dft", "energy_above_hull_meV_per_atom": 0, "band_gap_eV": 4.42, "magnetic_order": "none"}, "notes_on_the_results": {"notes": ["Spin–orbit coupling doesn't change the gap in r²SCAN on this structure, and so is taken not to change HSE06's."], "on_the_method": {"known_error": "In our tests on crystals other than halides to which it gave 4 to 6 eV, HSE06 missed 14 measured band gaps by 0.4 eV on average, nearly always too narrow, and 28 edges of absorption by as much, either way."}}, "run_times": {"this_property": ["HSE06 single point with band energies (17 atoms, 36 k-points, bands at 4 k-points): 23 s on 16 vCPUs (AMD EPYC).", "r²SCAN+SOC single point with band energies (17 atoms, 48 k-points, with a search for the band edges over many further k-points): 42 s on 16 vCPUs (AMD EPYC).", "Together these used 17 vCPU-minutes.", "Of these, the runs added for a study of the band edges with spin–orbit coupling (methods run: r²SCAN+SOC) used 11 vCPU-minutes.", "A calculation may also rest on runs that weren't added for it."]}}